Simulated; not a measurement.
{"formula": "AgCuHgGeS4", "space_group": "I-4", "property": "refractive index and optical absorption", "method": {"name": "r²SCAN by independent particles, moved to HSE06's gap, without excitons, local fields, phonons or spin–orbit coupling", "program": "dft", "known_error": "In our tests on 54 crystals with direct gaps over 1.2 eV, it missed the refractive index measured below the gap by 3% on average, while Abbe numbers were about a quarter too high, and absorption near the edge was often only half the measured."}, "notes": ["The onsets share the error of HSE06's gap. In our tests on 80 compounds of Cu or Ag, HSE06 missed the measured gap by 0.35 eV on average, and was usually too narrow.", "The remaining notes are on the crystal's structure and ground state.", "The ground state's two gaps alone don't show whether spin–orbit coupling has inverted the bands.", "r²SCAN puts Cu's and Ag's filled d levels too high, so such a compound's gap is typically 0.6 to 1.1 eV too narrow, and can close."], "caution": "Some of these results are doubtful; see the notes after them.", "structure": {"cell": {"a": 5.632, "c": 10.805}, "sites": [["Ag", "2a", 0, 0, 0], ["Cu", "2b", 0, 0, 0.5], ["Hg", "2c", 0, 0.5, 0.25], ["Ge", "2d", 0, 0.5, 0.75], ["S", "8g", 0.2051, 0.2579, 0.6237]], "relaxed_in": "r²SCAN", "starting_structure": "a calculated one from the Open Quantum Materials Database"}, "values": {"refractive_index_at_long_wavelengths": 2.85, "electronic_permittivity": 8.14, "refractive_index_at_589_nm": 3.06, "refractive_index_at_589_nm_by_polarisation": {"across c": 3.06, "along c": 3.07}, "birefringence_at_long_wavelengths": 0.008, "birefringence_at_589_nm": 0.003, "abbe_number": null, "onset_of_direct_absorption_at_1_per_μm_eV": 1.06, "onset_above_band_gap_eV": 0.02, "onset_of_direct_absorption_at_10_per_μm_eV": 2.16, "direct_absorption_at_589_nm_per_μm": 9.2, "efficiency_of_an_ideal_solar_cell_0.5_μm_thick_by_direct_absorption_percent": 31.0}, "ground_state": {"method": "r²SCAN", "program": "dft", "energy_above_hull_meV_per_atom": 6, "magnetic_order": "none"}, "notes_on_the_results": {"notes": ["Every transition is moved up by 0.77 eV, which makes the least direct gap 1.04 eV, as in HSE06. That is also its band gap.", "The transition across r²SCAN's least direct gap, at Γ, is allowed: its Kane energy 2|p|²/m is 2.3 eV, as a mean over polarisations (3.4 across c and 0.00 along c). That is summed over the 2 transitions within about 0.03 eV of the lowest. Another strong transition lies only 0.12 eV higher, and isn't counted.", "Some polarisation reaches 1 per μm at 1.05 eV, and at 1.16 eV all of them do, a spread of 0.11 eV. By axis, it is first reached at 1.05 eV across c and 1.16 eV along c.", "Up to 8 eV, the mean ε₂, smoothed, has peaks of 5.3 at 2.7 eV, 8.4 at 5.0 eV and 7.1 at 6.7 eV.", "Light of 589 nm lies above the direct gap, so the index there is the real part of a complex one, which we haven't tested and which can change fast with the wavelength. The mean index rises by 0.1732 from 656 to 486 nm, for an Abbe number of 11.9, which doesn't count, since the crystal absorbs at or near those wavelengths.", "Sunlight (AM1.5G) offers 46.1 mA/cm² above the band gap of 1.04 eV, of which a film 500 nm thick on a mirror, with no reflection at its front, absorbs 45.0. With only the radiative loss of a perfect absorber with that gap, a film's efficiency would be 31.0%. That is as uncertain as the absorption near the edge.", "The shift exceeds the gap that it corrects, so the strength of the absorption near the edge is uncertain. If p, d or f levels of Hg form a band edge, spin–orbit coupling mixes them, which can shrink the spread between polarisations."]}, "run_times": {"this_property": ["HSE06 single point with band energies (8 atoms, 5×5×5 k-mesh, bands at 1 k-point): 49 s on 16 vCPUs (AMD EPYC).", "r²SCAN single point with independent-particle optics, 2 runs (8 atoms, 200 k-points): 11 s (1 k-point for the optics, 11 empty bands) and 3.0 min (33 empty bands) on 4 vCPUs (AMD EPYC).", "Together these used 26 vCPU-minutes."]}}